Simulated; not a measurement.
{"material": "amorphous SiO₂/largely crystalline HfO₂ with an oxide layer of 50% Ge and 50% Rb, at 3.6×10¹⁴ cations/cm²", "family": "thinner and thicker dipole layers between amorphous silica and largely crystalline hafnia", "design": {"dopant": "Rb", "codopant": "Ge", "share": 50, "cations": 4}, "added_cations_1e14_per_cm2": {"Ge": 1.81, "Rb": 1.81}, "method": "Learned potentials made this structure. NEP89 quenched the two films, and PET-MAD relaxed them, and then, with every mass set to 25 u, melted the middle of the stack at 5000 K, held it at 3200 K for 4.5 ps, cooled it to 1400 K in 9 ps and then to 100 K, and relaxed it. r²SCAN at 500 eV (PAW, Γ point, dipole correction) then relaxed it for up to 12 steps, towards 0.12 eV/Å. Atoms tagged 0 stayed where the potentials put them, and those tagged 2 moved as one body. The undoped stacks' and crystalline oxides' values were calculated beforehand in the DFT code, with the same PAW files. A threshold shift is the vacuum step of a blank, which is the same stack with a layer of HfO₂, less this stack's. The blank's layer has as many cations as this one. What HSE06 adds to the blank is taken from a blank with eight. No cell was tested for whether bonds still join the silica to the hafnia.", "check_against_measurements": "At this dose the method failed its check. With La, Al and Y, mean shifts from the blank were 0.165 V off, where predicting no shift gives 0.166, though the three came out in the measured order. From the stack with no layer, which wasn't the check's zero, they were 0.05 V off. The measured values were interpolated or scaled from other doses, and the other elements and quantities are unchecked at this one. No measured shift was compared for Ge. No measured shift was compared for Rb.", "limits": "There is no silicon channel, gate metal or fixed charge, and the layer was put at the interface by hand. The potentials have no explicit long-range electrostatics. PET-MAD's energies favour large dipoles more than r²SCAN's do, so it probably exaggerates differences between layers. The slab's free faces can set its gap. The melt's height is fixed by an assumed volume for each oxide, which the added thickness mostly repeats.", "note": "This is one small glass. Its step scatters from glass to glass by 0.6 to 1.2 V, depending on the layer, so only the mean of many is a prediction. A state's shares are as the DFT code divides it among the atoms, and another division would give other shares.", "zero_of_the_shifts": "The blank only adds HfO₂ to HfO₂, which should shift nothing, yet its vacuum step lies 0.21 ± 0.05 V from that of the stack with no layer, for an unknown cause. So the zero of these shifts is unsure by about that much, and those from the blank were mostly more negative than the measured ones.", "threshold_shift_of_all_cells_V": {"mean": -0.811, "standard_error": 0.086, "cells": 125, "mean_from_the_stack_with_no_layer": -0.596}, "r2SCAN": {"vacuum_step_hafnia_less_silica_eV": -0.602, "slab_gap_eV": 3.467, "highest_filled_state_shares": {"O": 0.95, "Si": 0.0, "Hf": 0.05, "Rb": 0.0, "Ge": 0.0}, "lowest_empty_state_shares": {"O": 0.56, "Si": 0.07, "Hf": 0.08, "Rb": 0.01, "Ge": 0.28}, "threshold_shift_V": -1.277, "largest_force_left_eV_per_angstrom": 0.09, "dopants": {"Ge": {"effective_coordination_number": 3.99, "oxygen_bond_angstrom": 1.753, "share_of_its_oxygens_on_Si": 0.62, "share_of_its_oxygens_on_Hf": 0.38}, "Rb": {"effective_coordination_number": 6.72, "oxygen_bond_angstrom": 3.084, "share_of_its_oxygens_on_Si": 0.23, "share_of_its_oxygens_on_Hf": 0.77}}, "Si_O_Si_bridges": 44, "oxygens_on_one_Si": 8, "O_O_bonds": 0}, "structure_from_the_learned_potentials": {"cell_angstrom": [10.5, 10.5, 28.0], "elements": "O Si Si O O Si Si O O Si O O O O O O Si Si O O O O O Si O O O O O Si O O Si Si Si O O O O O Si O Si O O Si O Si O O O O O O Si Si Si O Si O Si O O O O O Si Si Si O O O O O Hf O O O O O Hf O Hf O Hf O O O O Hf O O O O O Hf O Hf Hf O Hf O O Hf Hf O O O O Hf O O Hf O O Hf Hf O Hf Hf O Hf Hf O O O Hf O O O O Hf O Hf O O Hf Hf O O O O O O O Rb Ge Rb O Ge O O O", "tags": "100010010110110111110011000011111010011100101100100110011100101100100111222212212121221211222221122221211212112212211212111111212112211222111111111111111", "positions_angstrom": [[0.709, 4.034, 10.475], [0.858, 0.258, 6.601], [0.683, 7.931, 6.253], [0.767, 7.976, 7.884], [6.084, 1.948, 14.099], [5.648, 7.048, 6.508], [1.409, 3.101, 6.666], [2.85, 6.304, 13.46], [6.904, 7.275, 5.456], [2.666, 1.195, 12.014], [9.699, 9.863, 12.798], [8.52, 2.298, 8.129], [3.974, 1.967, 12.612], [5.912, 0.203, 12.026], [2.857, 6.079, 7.973], [3.32, 10.341, 11.452], [1.836, 6.742, 12.24], [5.15, 0.98, 13.256], [9.11, 7.758, 11.24], [2.344, 8.714, 9.659], [10.346, 3.455, 6.408], [1.143, 9.414, 5.719], [0.512, 5.856, 12.492], [9.364, 9.355, 11.314], [4.306, 6.373, 5.852], [8.108, 4.556, 6.907], [7.948, 8.412, 7.54], [8.141, 2.042, 5.656], [8.147, 10.265, 10.845], [7.612, 2.595, 9.508], [8.556, 5.241, 11.639], [2.358, 6.218, 10.764], [5.153, 6.655, 11.22], [8.178, 8.204, 5.92], [6.61, 0.097, 10.593], [1.36, 10.481, 8.124], [1.685, 6.778, 5.725], [2.077, 1.872, 10.673], [6.162, 9.441, 9.517], [4.279, 7.974, 11.568], [8.206, 0.493, 6.209], [6.148, 6.028, 7.656], [8.507, 3.77, 12.294], [6.993, 0.261, 7.304], [1.752, 8.329, 12.124], [2.967, 8.841, 11.128], [1.627, 2.932, 8.253], [8.802, 3.104, 6.732], [10.424, 9.614, 10.13], [5.395, 8.51, 7.237], [6.852, 3.969, 9.158], [8.258, 2.769, 11.017], [4.735, 6.258, 9.724], [9.749, 0.4, 6.723], [2.838, 5.842, 6.379], [1.926, 3.186, 9.783], [8.165, 6.532, 10.797], [4.926, 5.294, 12.136], [6.639, 9.308, 7.972], [1.596, 1.596, 6.033], [0.708, 4.286, 12.073], [2.412, 4.269, 6.093], [6.7, 7.026, 11.287], [6.492, 1.466, 9.744], [9.667, 7.594, 5.73], [8.064, 9.692, 5.214], [3.259, 5.685, 9.485], [0.899, 9.18, 8.974], [7.376, 5.182, 8.224], [8.254, 6.148, 9.217], [2.159, 3.804, 12.688], [3.272, 4.088, 9.756], [4.621, 6.496, 20.974], [4.291, 8.246, 22.785], [3.143, 9.996, 22.359], [7.1, 4.746, 22.739], [5.932, 4.57, 19.223], [9.544, 8.249, 22.782], [7.143, 10.0, 20.78], [3.714, 8.155, 15.593], [0.479, 1.246, 21.253], [2.515, 7.915, 18.18], [5.736, 4.746, 21.261], [4.684, 6.316, 17.724], [3.146, 2.996, 22.357], [1.848, 4.752, 22.735], [6.26, 5.729, 15.534], [7.149, 6.49, 20.778], [4.268, 4.339, 14.667], [10.011, 0.982, 17.26], [4.619, 2.996, 20.966], [4.617, 9.999, 20.975], [9.87, 6.5, 20.969], [1.846, 1.246, 22.725], [9.543, 4.752, 22.786], [4.034, 10.302, 16.119], [0.654, 5.33, 18.879], [8.399, 6.497, 22.362], [5.734, 1.249, 21.264], [9.541, 1.242, 22.781], [8.397, 2.998, 22.367], [6.333, 3.171, 16.999], [1.893, 3.0, 20.773], [4.454, 2.366, 18.055], [6.501, 6.474, 18.632], [7.149, 2.997, 20.781], [0.882, 8.764, 14.57], [9.869, 3.0, 20.977], [6.178, 1.391, 19.038], [2.06, 9.842, 18.736], [9.863, 9.997, 20.964], [7.102, 8.246, 22.731], [1.699, 7.945, 16.197], [1.893, 9.994, 20.772], [1.898, 6.496, 20.773], [7.53, 3.346, 18.636], [9.743, 6.84, 18.44], [4.288, 1.251, 22.785], [6.85, 9.856, 18.514], [3.145, 6.496, 22.36], [4.098, 1.803, 16.244], [6.235, 3.706, 15.046], [4.357, 6.295, 15.811], [8.262, 5.239, 18.409], [1.928, 9.982, 16.679], [10.239, 0.784, 15.261], [0.484, 4.751, 21.258], [1.557, 0.872, 13.134], [1.85, 8.248, 22.729], [3.62, 0.537, 18.468], [8.537, 10.354, 17.627], [8.397, 9.996, 22.361], [7.1, 1.251, 22.74], [2.584, 5.781, 18.521], [0.263, 8.38, 19.202], [4.29, 4.742, 22.78], [0.483, 8.25, 21.254], [5.732, 8.248, 21.261], [2.394, 5.923, 16.453], [9.129, 2.668, 17.617], [5.744, 8.277, 19.238], [3.303, 3.938, 18.361], [5.778, 9.825, 16.883], [4.469, 10.369, 14.194], [7.694, 3.882, 13.665], [7.984, 8.565, 15.172], [3.596, 4.709, 13.117], [10.462, 4.401, 15.667], [0.644, 0.836, 18.897], [0.434, 10.323, 13.98], [10.049, 3.444, 12.792], [7.93, 7.825, 18.097], [10.395, 7.108, 16.635]]}, "structure_after_r2SCAN": {"cell_angstrom": [10.5, 10.5, 28.0], "elements": "O Si Si O O Si Si O O Si O O O O O O Si Si O O O O O Si O O O O O Si O O Si Si Si O O O O O Si O Si O O Si O Si O O O O O O Si Si Si O Si O Si O O O O O Si Si Si O O O O O Hf O O O O O Hf O Hf O Hf O O O O Hf O O O O O Hf O Hf Hf O Hf O O Hf Hf O O O O Hf O O Hf O O Hf Hf O Hf Hf O Hf Hf O O O Hf O O O O Hf O Hf O O Hf Hf O O O O O O O Rb Ge Rb O Ge O O O", "tags": "100010010110110111110011000011111010011100101100100110011100101100100111222212212121221211222221122221211212112212211212111111212112211222111111111111111", "positions_angstrom": [[0.771, 4.056, 10.501], [0.858, 0.258, 6.601], [0.683, 7.931, 6.253], [0.767, 7.976, 7.884], [6.205, 1.71, 14.039], [5.648, 7.048, 6.508], [1.409, 3.101, 6.666], [2.922, 6.307, 13.445], [6.904, 7.275, 5.456], [2.735, 1.126, 11.951], [9.795, 9.685, 12.817], [8.52, 2.298, 8.129], [4.029, 1.862, 12.614], [5.908, 0.062, 11.995], [2.857, 6.079, 7.973], [3.394, 10.338, 11.264], [1.899, 6.755, 12.239], [5.168, 0.817, 13.231], [9.194, 7.706, 11.16], [2.352, 8.668, 9.606], [10.346, 3.455, 6.408], [1.143, 9.414, 5.719], [0.575, 5.868, 12.492], [9.415, 9.298, 11.317], [4.306, 6.373, 5.852], [8.108, 4.556, 6.907], [7.948, 8.412, 7.54], [8.141, 2.042, 5.656], [8.189, 10.22, 10.91], [7.638, 2.606, 9.519], [8.561, 5.245, 11.704], [2.414, 6.22, 10.762], [5.205, 6.663, 11.166], [8.178, 8.204, 5.92], [6.663, 0.056, 10.603], [1.36, 10.481, 8.124], [1.685, 6.778, 5.725], [2.115, 1.896, 10.682], [6.21, 9.424, 9.515], [4.34, 7.98, 11.508], [8.206, 0.493, 6.209], [6.148, 6.028, 7.656], [8.577, 3.746, 12.304], [6.993, 0.261, 7.304], [1.834, 8.344, 12.082], [3.027, 8.824, 11.046], [1.627, 2.932, 8.253], [8.802, 3.104, 6.732], [10.464, 9.641, 10.147], [5.395, 8.51, 7.237], [6.852, 3.969, 9.158], [8.35, 2.792, 10.989], [4.764, 6.26, 9.681], [9.749, 0.4, 6.723], [2.838, 5.842, 6.379], [1.958, 3.196, 9.78], [8.213, 6.496, 10.781], [4.984, 5.312, 12.08], [6.639, 9.308, 7.972], [1.596, 1.596, 6.033], [0.792, 4.295, 12.105], [2.412, 4.269, 6.093], [6.753, 7.033, 11.224], [6.557, 1.452, 9.796], [9.667, 7.594, 5.73], [8.064, 9.692, 5.214], [3.288, 5.684, 9.475], [0.899, 9.18, 8.974], [7.376, 5.182, 8.224], [8.304, 6.096, 9.208], [2.25, 3.816, 12.728], [3.31, 4.085, 9.728], [4.934, 5.878, 20.819], [4.603, 7.628, 22.63], [3.455, 9.378, 22.204], [7.412, 4.128, 22.583], [6.179, 3.899, 19.016], [9.856, 7.631, 22.627], [7.455, 9.382, 20.624], [3.957, 7.877, 15.582], [0.791, 0.629, 21.097], [2.759, 7.509, 18.041], [6.048, 4.128, 21.105], [4.779, 5.895, 17.838], [3.458, 2.378, 22.201], [2.16, 4.134, 22.58], [6.53, 5.327, 16.082], [7.461, 5.872, 20.622], [4.565, 4.31, 14.566], [10.356, 0.364, 17.206], [4.931, 2.378, 20.81], [4.929, 9.381, 20.819], [10.182, 5.882, 20.814], [2.159, 0.629, 22.57], [9.856, 4.134, 22.63], [4.287, 10.016, 16.107], [0.915, 4.741, 18.71], [8.711, 5.879, 22.207], [6.046, 0.631, 21.108], [9.854, 0.624, 22.625], [8.709, 2.38, 22.212], [6.744, 2.601, 16.895], [2.206, 2.382, 20.617], [4.829, 2.036, 18.058], [6.784, 5.824, 18.311], [7.461, 2.379, 20.625], [1.008, 8.474, 14.51], [10.182, 2.383, 20.821], [6.5, 0.8, 18.92], [2.426, 9.399, 18.634], [10.175, 9.379, 20.809], [7.414, 7.628, 22.575], [1.897, 7.565, 16.089], [2.206, 9.376, 20.616], [2.21, 5.878, 20.617], [7.918, 2.723, 18.546], [10.002, 6.246, 18.295], [4.6, 0.633, 22.629], [7.14, 9.275, 18.35], [3.458, 5.878, 22.205], [4.435, 1.564, 16.214], [6.391, 3.35, 15.088], [4.591, 6.04, 15.928], [8.57, 4.614, 18.324], [2.052, 9.623, 16.623], [10.512, 0.552, 15.206], [0.796, 4.133, 21.102], [1.636, 0.698, 13.039], [2.162, 7.631, 22.574], [3.955, 0.108, 18.274], [8.87, 9.729, 17.498], [8.709, 9.378, 22.206], [7.412, 0.633, 22.584], [2.82, 5.343, 18.494], [0.524, 7.75, 19.064], [4.602, 4.124, 22.624], [0.795, 7.632, 21.099], [6.044, 7.63, 21.105], [2.683, 5.557, 16.339], [9.534, 2.054, 17.614], [6.104, 7.67, 19.061], [3.544, 3.513, 18.273], [6.052, 9.408, 16.713], [4.448, 10.213, 14.138], [7.725, 3.775, 13.66], [8.502, 7.782, 15.059], [3.701, 4.738, 13.114], [11.211, 3.592, 15.785], [0.961, 0.306, 18.88], [0.619, 10.065, 13.92], [10.122, 3.449, 12.803], [8.22, 7.212, 17.886], [10.692, 6.573, 16.491]]}, "run_times": ["melt and quench of 2 cells with the learned potential PET-MAD, 64 runs (153 atoms): 1,929 to 5,661 s each on 4 vCPUs (AMD EPYC, Intel Xeon).", "r²SCAN relaxation, 128 runs (153 atoms): 96 to 841 s each on 16 vCPUs (AMD EPYC, Intel Xeon).", "HSE06 single point, 4 runs (153 atoms): 446 to 728 s each on 16 vCPUs (AMD EPYC, Intel Xeon)."]}